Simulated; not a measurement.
{"formula": "Sc4NbCo5", "space_group": "P4/mmm", "property": "magnetic ground state among collinear orders", "method": {"name": "r²SCAN", "program": "dft", "known_error": "On metals of V to Ni other than oxides and halides in our tests, it told rightly whether a magnet has a net moment or is an antiferromagnet in 82 of 96, made strong magnets' net moments 14% too large on average, and gave moments to 13 of 22 that have no magnetic order. Its competing phases and elements may have used any of our builds. Put on one zero, their energies agreed within 0.13 meV per atom in nine of ten, but about one magnetic run in fifty ended in another state."}, "notes": ["The moments are spins alone, and a site's is that within a sphere whose radius is about 0.4 of its atom's shortest bond.", "A label such as Sc1 counts that element's sites, in the structure's order.", "r²SCAN puts the magnetic metals Cr, Fe and Co too low in energy beside many of their compounds, so one that has been made can seem unstable, most of all where that element is among its competing phases.", "Plain r²SCAN's moments in the antiferromagnetic metals that we tested were about right where the measured ones are large, but 1 to 2 μB too high where those are about 2 μB or less. Plain r²SCAN also gives moments, small or large, to many metals that have no magnetic order."], "caution": "Some of these results are doubtful; see the notes after them.", "values": {"magnetic_order": "antiferromagnetic", "kind_of_order_is_decided_in_this_method": false, "net_moment_μB_per_formula_unit": 0.0, "site_moments_μB": {"Sc1": [0.28, -0.28], "Sc2": [0.38, -0.38], "Co1": [1.15, -1.15], "Co2": [1.46, -1.46], "Co3": [1.2, -1.2]}, "list_of_orders": [{"order": "parallel spins", "energy_meV_per_magnetic_atom": 0}, {"order": "the ground state's order (spins opposed in all of the Co2–Co2 pairs at 2.85 Å, none of the Co1–Co1 pairs at 3.12 Å and none of the Co1–Co3 pairs at 3.18 Å)", "energy_meV_per_magnetic_atom": 0.9}, {"order": "spins opposed in all of the Co2–Co2 pairs at 2.85 Å, half of the Co1–Co1 pairs at 3.12 Å and none of the Co1–Co3 pairs at 3.18 Å", "energy_meV_per_magnetic_atom": 15.0}]}, "structure": {"cell": {"a": 3.125, "c": 15.791}, "sites": [["Sc", "2g", 0, 0, 0.202], ["Sc", "2g", 0, 0, 0.4003], ["Nb", "1a", 0, 0, 0], ["Co", "1d", 0.5, 0.5, 0.5], ["Co", "2h", 0.5, 0.5, 0.0888], ["Co", "2h", 0.5, 0.5, 0.2982]], "relaxed_in": "r²SCAN", "starting_structure": "a calculated one from the Alexandria database"}, "ground_state": {"method": "r²SCAN", "program": "dft", "energy_above_hull_meV_per_atom": 17}, "notes_on_the_results": {"notes": ["By their coarse meshes of k-points, the list's energies can be several meV off.", "The magnetic order is undecided, since the lowest states are too close to rank with confidence. One of them has a net moment of 2.6 μB per formula unit, and the values are for another. Spins are opposed in all of the Co2–Co2 pairs at 2.81 Å and in none of the Co1–Co1 pairs at 3.13 Å.", "This is the lowest state found from 28 collinear starts. The list's distances and energies, per Co, are from rougher runs with fewer k-points, on the structure relaxed from parallel spins. With the two compared states relaxed and with the full k-points, this state lies 1.0 meV per Co below parallel spins. The list leaves out further states, from +19.2 up."]}}